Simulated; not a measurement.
{"formula": "CuInTe2", "space_group": "I-42d", "property": "relaxed structure and ground state", "method": {"name": "PBE0", "program": "dft", "in_general": "The crystal is relaxed with density functional theory in a plane-wave PAW code, using PBE0, a hybrid functional with a quarter of exact exchange, with spin. DFT starts from a learned potential's guess (PET-MAD or PET-OMat) where that lies near the starting structure, and from the starting structure too where the guess goes far. A few collinear magnetic orders are tried wherever a moment survives, and the relaxation keeps the starting symmetry unless such an order lowers it. All this is at 0 K, for perfectly ordered crystals, without zero-point energy, spin–orbit coupling, a Hubbard U or long-range dispersion forces. Here r²SCAN relaxes each crystal first and searches its magnetic orders. PBE0 then relaxes it again on a coarser k-mesh, and its energy is corrected to the usual mesh by the change that r²SCAN shows between the two. In HSE06, where we tested it, that leaves an error of about 2 meV per atom in an insulator, and up to 20 in a metal. Where both functionals give a crystal no moments and a gap of over 0.15 eV, and r²SCAN shows that the coarser mesh displaces its structure, that is corrected in the same way.", "caveats": ["PBE0 is meant for wide gaps. In our tests, those that it put under 5 eV were 0.5 eV too wide on average, though ZnO's and AgCl's were a little too narrow.", "Spin–orbit coupling, which is left out, may narrow this gap. In our tests on 257 tellurides, pooled over methods from PBE and r²SCAN to hybrids and G₀W₀, it took 0.2 eV off the gap in the median, and up to 0.6."]}, "structure": {"cell": {"a": 6.242, "c": 12.522}, "sites": [["Cu", "4a", 0, 0, 0], ["In", "4b", 0, 0, 0.5], ["Te", "8d", 0.2225, 0.25, 0.125]], "relaxed_in": "PBE0", "starting_structure": "a measured one from the Crystallography Open Database", "before_relaxation": {"space_group": "I-42d", "cell": {"a": 6.167, "c": 12.34}, "sites": [["Cu", "4a", 0, 0, 0], ["In", "4b", 0, 0, 0.5], ["Te", "8d", 0.225, 0.25, 0.125]]}}, "values": {"volume_Å3_per_atom": 30.5, "density_g_per_cm3": 5.9, "formation_energy_eV_per_atom": -0.446, "band_gap_eV": 1.63, "least_direct_gap_eV": 1.63, "magnetic_order": "none"}, "measured": ["Measured at an unlisted temperature: a = 6.167 Å and c = 12.340 Å (Hahn et al., Zeitschrift für anorganische und allgemeine Chemie 271, 153, 1953; COD 1542207). The relaxed volume is 4.0% larger. In the measured cell, the relaxed fractional coordinates put every atom within 0.02 Å of its measured place."], "notes_on_the_results": {"notes": ["Relaxed CuInTe₂: space group I-42d, 8 atoms in the primitive cell, 30.50 Å³ per atom, 5.90 g/cm³", "Neighbours: Cu has 4 Te at 2.61 Å [CuTe₄ tetrahedron]. In has 4 Te at 2.81 Å [InTe₄ tetrahedron]. Te has 2 Cu at 2.61 Å and 2 In at 2.81 Å.", "Formation energy: −0.446 eV per atom, from fcc Cu (space group Fm-3m), tetragonal In (space group I4/mmm) and trigonal Te (space group P3_121).", "Magnetism: no moments. No lower state with moments came from a search in r²SCAN, or from a start with high spins in PBE0.", "r²SCAN had relaxed the crystal to 30.31 Å³ per atom.", "Band gap (PBE0): 1.63 eV, direct, at Γ. Spin–orbit coupling, which is left out, may narrow this gap. In our tests on 257 tellurides, pooled over methods from PBE and r²SCAN to hybrids and G₀W₀, it took 0.2 eV off the gap in the median, and up to 0.6. On this structure r²SCAN's gap is 0.49 eV, and direct. PBE0 is meant for wide gaps. In our tests, those that it put under 5 eV were 0.5 eV too wide on average, though ZnO's and AgCl's were a little too narrow."]}, "run_times": {"this_calculation": ["r²SCAN single point, 5 runs (8 atoms): from 6 s (32 k-points) to 28 s (36 k-points, spin-polarised) on 4 vCPUs (Intel Xeon), summing to 82 s.", "r²SCAN relaxation (8 atoms, 75 k-points, 4 steps): 31 s on 16 vCPUs (Intel Xeon).", "PBE0 single point, 5 runs (8 atoms): from 38 s (32 k-points) to 2.2 min (32 k-points, spin-polarised) on 16 vCPUs, summing to 6.7 min.", "PBEsol+U single point (8 atoms, 16 k-points, spin-polarised): 7 s on 4 vCPUs (Intel Xeon).", "PBE0 relaxation (8 atoms, 32 k-points, 4 steps): 2.9 min on 16 vCPUs (Intel Xeon).", "r²SCAN single point with band energies, 2 runs (8 atoms, 5×5×5 k-mesh): 11 s (bands at 3 k-points) and 26 s (bands at 61 k-points) on 4 vCPUs (Intel Xeon).", "PBE0 single point with band energies (8 atoms, 75 k-points, bands at 1 k-point): 1.9 min on 16 vCPUs (Intel Xeon).", "Together these used 3.4 vCPU-hours."]}}